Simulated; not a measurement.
{"series": "Ions by the loss of Cp from MCp(NH2), in the gas", "what_changes": "the central atom, M", "about": "These values are gathered from the members' own records, and the series may have further members that aren't given here. A pair of members is compared in the methods that have both. The methods disagree on it if two put it in opposite orders, each by more than any stated margin, and it's otherwise too close to tell if one is within that margin. Signs are counted likewise. A percentage is null where the mean size is within the margin. Agreement between methods doesn't show that they're right.", "quantities": [{"quantity": "the threshold at 0 K of dissociative attachment, with the electron on what is lost, in eV", "methods_and_checks": ["A threshold is the least energy that an electron has to bring for the parts at rest, with no barrier or resonance calculated, and a negative one means that the step gives out energy. Single points in PySCF, in a triple-zeta basis with diffuse functions (quadruple zeta for CCSD(T)), on ωB97X-D3(BJ) structures, with a shared spin–orbit shift and, unless the value is vertical, zero-point energy. A member may never have been made. Each ion has the lowest form that any start reached. Other isomers weren't searched for, and may lie lower. Thresholds of attachment aren't checked against measurements."], "members": [{"member": "e⁻ + TiCp(NH2) → Ti(NH2) + Cp⁻", "ωB97M-V": 2.61, "PBE0-D3(BJ)": 2.56, "r²SCAN-D4": 2.55, "B2GP-PLYP-D3(BJ)": 2.68, "CCSD(T)": 2.87}, {"member": "e⁻ + ZrCp(NH2) → Zr(NH2) + Cp⁻", "note": "The methods disagree on the spin of Zr(NH2): the quartet is lower in PBE0-D3(BJ) and r²SCAN-D4, by up to 0.06 eV. The relaxed Zr(NH2) is taken as the doublet in every method. In the reference determinant of B2GP-PLYP-D3(BJ), Zr(NH2) is a mixture of spins (⟨S²⟩ is 0.93, against 0.75 for a pure doublet), which makes B2GP-PLYP-D3(BJ) less sure.", "ωB97M-V": 2.66, "PBE0-D3(BJ)": 2.93, "r²SCAN-D4": 2.87, "B2GP-PLYP-D3(BJ)": 2.86, "CCSD(T)": 2.69}, {"member": "e⁻ + HfCp(NH2) → Hf(NH2) + Cp⁻", "note": "In ωB97M-V, HfCp(NH2) is a mixture of spins (⟨S²⟩ is 0.29, against 0.00 for a pure singlet), and no energy is corrected for that.", "ωB97M-V": 2.54, "PBE0-D3(BJ)": 2.58, "r²SCAN-D4": 2.63, "B2GP-PLYP-D3(BJ)": 2.58, "CCSD(T)": 2.48}, {"member": "e⁻ + CrCp(NH2) → Cr(NH2) + Cp⁻", "ωB97M-V": 1.73, "PBE0-D3(BJ)": 1.68, "r²SCAN-D4": 1.68, "B2GP-PLYP-D3(BJ)": 1.77, "CCSD(T)": 2.0}, {"member": "e⁻ + MoCp(NH2) → Mo(NH2) + Cp⁻", "note": "Mo(NH2) keeps 1 imaginary mode, of up to 197i cm⁻¹, which pushing the atoms that way didn't remove.", "ωB97M-V": 2.08, "PBE0-D3(BJ)": 2.01, "r²SCAN-D4": 1.89, "B2GP-PLYP-D3(BJ)": 2.3, "CCSD(T)": 2.23}, {"member": "e⁻ + MnCp(NH2) → Mn(NH2) + Cp⁻", "note": "The quintet of Mn(NH2) lies too close to its septet to be sure of its spin.", "ωB97M-V": 1.7, "PBE0-D3(BJ)": 1.58, "r²SCAN-D4": 1.54, "B2GP-PLYP-D3(BJ)": 1.6, "CCSD(T)": 1.71}, {"member": "e⁻ + FeCp(NH2) → Fe(NH2) + Cp⁻", "note": "The methods disagree on the spin of Fe(NH2): the quartet is lower in ωB97M-V, by up to 0.13 eV. The relaxed Fe(NH2) is taken as the sextet in every method.", "ωB97M-V": 2.05, "PBE0-D3(BJ)": 1.9, "r²SCAN-D4": 1.97, "B2GP-PLYP-D3(BJ)": 1.87, "CCSD(T)": 2.11}, {"member": "e⁻ + PdCp(NH2) → Pd(NH2) + Cp⁻", "note": "ωB97M-V is 0.48 eV from CCSD(T) for this value, so the main value is unsure.", "ωB97M-V": 0.32, "PBE0-D3(BJ)": 0.48, "r²SCAN-D4": 0.74, "B2GP-PLYP-D3(BJ)": 0.77, "CCSD(T)": 0.8}], "agreement": {"margin": 0.05, "all methods": {"on_each_member's_sign": {"agree": 8, "disagree": 0}, "on_each_pair's_order": {"agree": 24, "disagree": 3, "too_close_to_tell": 1}}, "PBE0-D3(BJ) against ωB97M-V": {"on_each_member's_sign": {"agree": 8, "disagree": 0}, "on_each_pair's_order": {"agree": 24, "disagree": 0, "too_close_to_tell": 4}, "mean_difference": 0.00375, "mean_absolute_difference_as_percent_of_the_mean_size": 5.8, "mean_absolute_difference_in_changes_between_members_as_percent_of_their_mean_size": 20.0}, "r²SCAN-D4 against ωB97M-V": {"on_each_member's_sign": {"agree": 8, "disagree": 0}, "on_each_pair's_order": {"agree": 24, "disagree": 1, "too_close_to_tell": 3}, "mean_difference": 0.0225, "mean_absolute_difference_as_percent_of_the_mean_size": 8.0, "mean_absolute_difference_in_changes_between_members_as_percent_of_their_mean_size": 28.4}, "B2GP-PLYP-D3(BJ) against ωB97M-V": {"on_each_member's_sign": {"agree": 8, "disagree": 0}, "on_each_pair's_order": {"agree": 25, "disagree": 0, "too_close_to_tell": 3}, "mean_difference": 0.0925, "mean_absolute_difference_as_percent_of_the_mean_size": 8.3, "mean_absolute_difference_in_changes_between_members_as_percent_of_their_mean_size": 27.9}, "CCSD(T) against ωB97M-V": {"on_each_member's_sign": {"agree": 8, "disagree": 0}, "on_each_pair's_order": {"agree": 25, "disagree": 0, "too_close_to_tell": 3}, "mean_difference": 0.15, "mean_absolute_difference_as_percent_of_the_mean_size": 8.4, "mean_absolute_difference_in_changes_between_members_as_percent_of_their_mean_size": 25.1}}}, {"quantity": "the threshold at 0 K of dissociative ionisation, in eV", "methods_and_checks": ["A threshold is the least energy that an electron has to bring for the parts at rest, with no barrier or resonance calculated, and a negative one means that the step gives out energy. Single points in PySCF, in a triple-zeta basis with diffuse functions (quadruple zeta for CCSD(T)), on ωB97X-D3(BJ) structures, with a shared spin–orbit shift and, unless the value is vertical, zero-point energy. A member may never have been made. Each ion has the lowest form that any start reached. Other isomers weren't searched for, and may lie lower. The check that follows covers only the members that are marked as within it. On 16 measured thresholds of dissociative ionisation (of halomethanes, three hydrides and three carbonyls), ωB97M-V is off by a mean of 0.25 eV (2.1%), which passes the limit of 3% that was set beforehand, as do its trends."], "members": [{"member": "e⁻ + TiCp(NH2) → Ti(NH2)⁺ + Cp + 2 e⁻", "note": "ωB97M-V is 0.42 eV from CCSD(T) for this value, so the main value is unsure.", "ωB97M-V": 10.55, "PBE0-D3(BJ)": 10.6, "r²SCAN-D4": 10.64, "B2GP-PLYP-D3(BJ)": 10.73, "CCSD(T)": 10.97}, {"member": "e⁻ + ZrCp(NH2) → Zr(NH2)⁺ + Cp + 2 e⁻", "ωB97M-V": 10.51, "PBE0-D3(BJ)": 10.54, "r²SCAN-D4": 10.44, "B2GP-PLYP-D3(BJ)": 10.7, "CCSD(T)": 10.73}, {"member": "e⁻ + HfCp(NH2) → Hf(NH2)⁺ + Cp + 2 e⁻", "note": "In ωB97M-V, HfCp(NH2) is a mixture of spins (⟨S²⟩ is 0.29, against 0.00 for a pure singlet), and no energy is corrected for that. In ωB97M-V, Hf(NH2)⁺ is a mixture of spins (⟨S²⟩ is 0.18, against 0.00 for a pure singlet), and no energy is corrected for that.", "ωB97M-V": 10.57, "PBE0-D3(BJ)": 10.57, "r²SCAN-D4": 10.53, "B2GP-PLYP-D3(BJ)": 10.69, "CCSD(T)": 10.61}, {"member": "e⁻ + CrCp(NH2) → Cr(NH2)⁺ + Cp + 2 e⁻", "note": "In the reference determinant of B2GP-PLYP-D3(BJ), Cr(NH2)⁺ is a mixture of spins (⟨S²⟩ is 6.49, against 6.00 for a pure quintet), which makes B2GP-PLYP-D3(BJ) less sure.", "ωB97M-V": 10.43, "PBE0-D3(BJ)": 10.35, "r²SCAN-D4": 10.33, "B2GP-PLYP-D3(BJ)": 10.48, "CCSD(T)": 10.73}, {"member": "e⁻ + MoCp(NH2) → Mo(NH2)⁺ + Cp + 2 e⁻", "ωB97M-V": 10.61, "PBE0-D3(BJ)": 10.51, "r²SCAN-D4": 10.36, "B2GP-PLYP-D3(BJ)": 10.86, "CCSD(T)": 10.76}, {"member": "e⁻ + MnCp(NH2) → Mn(NH2)⁺ + Cp + 2 e⁻", "ωB97M-V": 10.44, "PBE0-D3(BJ)": 10.33, "r²SCAN-D4": 10.3, "B2GP-PLYP-D3(BJ)": 10.47, "CCSD(T)": 10.64}, {"member": "e⁻ + FeCp(NH2) → Fe(NH2)⁺ + Cp + 2 e⁻", "ωB97M-V": 10.78, "PBE0-D3(BJ)": 10.72, "r²SCAN-D4": 10.75, "B2GP-PLYP-D3(BJ)": 10.85, "CCSD(T)": 11.11}, {"member": "e⁻ + PdCp(NH2) → Pd(NH2)⁺ + Cp + 2 e⁻", "note": "ωB97M-V is 0.60 eV from CCSD(T) for this value, so the main value is unsure. CCSD(T) is unsure, since its triples move it by 0.75 eV for this value.", "ωB97M-V": 9.85, "PBE0-D3(BJ)": 9.95, "r²SCAN-D4": 10.24, "B2GP-PLYP-D3(BJ)": 10.41, "CCSD(T)": 10.45}], "agreement": {"margin": 0.05, "all methods": {"on_each_member's_sign": {"agree": 8, "disagree": 0}, "on_each_pair's_order": {"agree": 16, "disagree": 5, "too_close_to_tell": 7}}, "PBE0-D3(BJ) against ωB97M-V": {"on_each_member's_sign": {"agree": 8, "disagree": 0}, "on_each_pair's_order": {"agree": 21, "disagree": 1, "too_close_to_tell": 6}, "mean_difference": -0.0212, "mean_absolute_difference_as_percent_of_the_mean_size": 0.6, "mean_absolute_difference_in_changes_between_members_as_percent_of_their_mean_size": 33.3}, "r²SCAN-D4 against ωB97M-V": {"on_each_member's_sign": {"agree": 8, "disagree": 0}, "on_each_pair's_order": {"agree": 21, "disagree": 2, "too_close_to_tell": 5}, "mean_difference": -0.0187, "mean_absolute_difference_as_percent_of_the_mean_size": 1.3, "mean_absolute_difference_in_changes_between_members_as_percent_of_their_mean_size": 74.9}, "B2GP-PLYP-D3(BJ) against ωB97M-V": {"on_each_member's_sign": {"agree": 8, "disagree": 0}, "on_each_pair's_order": {"agree": 22, "disagree": 0, "too_close_to_tell": 6}, "mean_difference": 0.181, "mean_absolute_difference_as_percent_of_the_mean_size": 1.7, "mean_absolute_difference_in_changes_between_members_as_percent_of_their_mean_size": 65.4}, "CCSD(T) against ωB97M-V": {"on_each_member's_sign": {"agree": 8, "disagree": 0}, "on_each_pair's_order": {"agree": 17, "disagree": 3, "too_close_to_tell": 8}, "mean_difference": 0.283, "mean_absolute_difference_as_percent_of_the_mean_size": 2.7, "mean_absolute_difference_in_changes_between_members_as_percent_of_their_mean_size": 73.2}}}, {"quantity": "the threshold at 0 K of dissociative attachment, with the electron on what remains, in eV", "methods_and_checks": ["A threshold is the least energy that an electron has to bring for the parts at rest, with no barrier or resonance calculated, and a negative one means that the step gives out energy. Single points in PySCF, in a triple-zeta basis with diffuse functions (quadruple zeta for CCSD(T)), on ωB97X-D3(BJ) structures, with a shared spin–orbit shift and, unless the value is vertical, zero-point energy. A member may never have been made. Each ion has the lowest form that any start reached. Other isomers weren't searched for, and may lie lower. Thresholds of attachment aren't checked against measurements."], "members": [{"member": "e⁻ + TiCp(NH2) → Ti(NH2)⁻ + Cp", "ωB97M-V": 3.66, "PBE0-D3(BJ)": 3.74, "r²SCAN-D4": 3.77, "B2GP-PLYP-D3(BJ)": 3.84, "CCSD(T)": 3.83}, {"member": "e⁻ + ZrCp(NH2) → Zr(NH2)⁻ + Cp", "note": "In the reference determinant of B2GP-PLYP-D3(BJ), Zr(NH2)⁻ is a mixture of spins (⟨S²⟩ is 2.16, against 2.00 for a pure triplet), which makes B2GP-PLYP-D3(BJ) less sure.", "ωB97M-V": 4.02, "PBE0-D3(BJ)": 4.08, "r²SCAN-D4": 3.98, "B2GP-PLYP-D3(BJ)": 4.3, "CCSD(T)": 4.05}, {"member": "e⁻ + CrCp(NH2) → Cr(NH2)⁻ + Cp", "ωB97M-V": 2.89, "PBE0-D3(BJ)": 2.95, "r²SCAN-D4": 2.95, "B2GP-PLYP-D3(BJ)": 3.04, "CCSD(T)": 3.13}, {"member": "e⁻ + MoCp(NH2) → Mo(NH2)⁻ + Cp", "ωB97M-V": 3.25, "PBE0-D3(BJ)": 3.34, "r²SCAN-D4": 3.18, "B2GP-PLYP-D3(BJ)": 3.62, "CCSD(T)": 3.36}, {"member": "e⁻ + MnCp(NH2) → Mn(NH2)⁻ + Cp", "ωB97M-V": 2.48, "PBE0-D3(BJ)": 2.59, "r²SCAN-D4": 2.57, "B2GP-PLYP-D3(BJ)": 2.59, "CCSD(T)": 2.61}, {"member": "e⁻ + FeCp(NH2) → Fe(NH2)⁻ + Cp", "ωB97M-V": 2.68, "PBE0-D3(BJ)": 2.69, "r²SCAN-D4": 2.63, "B2GP-PLYP-D3(BJ)": 2.77, "CCSD(T)": 2.85}, {"member": "e⁻ + PdCp(NH2) → Pd(NH2)⁻ + Cp", "ωB97M-V": 1.09, "PBE0-D3(BJ)": 1.13, "r²SCAN-D4": 1.19, "B2GP-PLYP-D3(BJ)": 1.18, "CCSD(T)": 1.24}], "agreement": {"margin": 0.05, "all methods": {"on_each_member's_sign": {"agree": 7, "disagree": 0}, "on_each_pair's_order": {"agree": 21, "disagree": 0}}, "PBE0-D3(BJ) against ωB97M-V": {"on_each_member's_sign": {"agree": 7, "disagree": 0}, "on_each_pair's_order": {"agree": 21, "disagree": 0}, "mean_difference": 0.0643, "mean_absolute_difference_as_percent_of_the_mean_size": 2.2, "mean_absolute_difference_in_changes_between_members_as_percent_of_their_mean_size": 3.6}, "r²SCAN-D4 against ωB97M-V": {"on_each_member's_sign": {"agree": 7, "disagree": 0}, "on_each_pair's_order": {"agree": 21, "disagree": 0}, "mean_difference": 0.0286, "mean_absolute_difference_as_percent_of_the_mean_size": 2.6, "mean_absolute_difference_in_changes_between_members_as_percent_of_their_mean_size": 8.3}, "B2GP-PLYP-D3(BJ) against ωB97M-V": {"on_each_member's_sign": {"agree": 7, "disagree": 0}, "on_each_pair's_order": {"agree": 21, "disagree": 0}, "mean_difference": 0.181, "mean_absolute_difference_as_percent_of_the_mean_size": 6.3, "mean_absolute_difference_in_changes_between_members_as_percent_of_their_mean_size": 11.0}, "CCSD(T) against ωB97M-V": {"on_each_member's_sign": {"agree": 7, "disagree": 0}, "on_each_pair's_order": {"agree": 21, "disagree": 0}, "mean_difference": 0.143, "mean_absolute_difference_as_percent_of_the_mean_size": 5.0, "mean_absolute_difference_in_changes_between_members_as_percent_of_their_mean_size": 6.7}}}]}